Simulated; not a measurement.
{"material": "amorphous Ti₀.₆Be₀.₄O₁.₆ on monolayer WS₂", "family": "amorphous insulators on monolayer channels", "design": {"channel": "WS2", "host": "Ti", "guest": "Be", "share": 0.4, "nitrogen": 0}, "what": "one periodic stack of amorphous Ti₀.₆Be₀.₄O₁.₆ and monolayer WS₂, with two interfaces", "formula": "Be20Ti30W12H8O84S24", "method": "A stack is periodic, with one perfect trigonal prismatic sheet of 12 formula units between the two faces of a film of the insulator. The film was melted and quenched alone by the learned potential PET-MAD, with every mass set to 25 u, and four hydrogens on each face, which extra anions balance (two H₂O in an oxide). Restraints kept it within 21 Å, the anions apart, and each hydrogen on an anion near its face. That potential, with D3's dispersion, laid the sheet on the film and set the stack's height. Then r²SCAN+rVV10 relaxed its atoms for up to about eight steps at Γ, and r²SCAN at one other k-point lined up the sheet and the film's middle by the potentials at their atoms. The insulator's edges are medians over 6 cells of the glass alone, which PET-MAD quenched and r²SCAN relaxed. They are from PBE0 with 1/ε∞ of exact exchange, in one snapshot of PET-MAD's zero-point and 300 K vibrations. The sheet is cut from the 2H crystal, as r²SCAN+rVV10 relaxes that. Its edges are the free sheet's in HSE06, each moved as spin–orbit coupling moves r²SCAN's. The code is our DFT code, but for the crystal, the spin–orbit shifts and the glass's ε∞, which are VASP's.", "check_against_measurements": {"summary": "This method failed its check, against 20 barriers for holes by photoemission on MoS₂ and WS₂ of one or more layers. A change of insulator was 1.31 eV off (root mean square), where 0.5 was allowed and predicting no change gives 1.28. The values were 1.0 eV off, and the worst, one each of TiO₂ and ZnO, 2.5 eV. Three changes of channel on silica were 0.95 eV off, against 0.57. Six conduction edges by internal photoemission were from 0.4 eV too low to 1.4 eV too high. These figures are from before hydrogen was tethered to the anions in the melt. The channel's gap, which the barrier for electrons subtracts, is unchecked, as are the density, the permittivity and the bonds.", "properties": {}}, "caveats": ["The barriers rest on the dipoles of the film's faces, which the potential and the assumed amount of hydrogen set, and the standard errors leave that out. The potential feels no long-range field, and nothing keeps a film unpolarised. So a stack's barriers are for the film's middle, between faces whose own can differ by 2 eV. An insulator that is grown on a sheet may meet it quite differently, and its screening of the sheet's gap isn't included.", "A stack has a gap if r²SCAN gives it over 0.3 eV at its one k-point. The others are averaged in, and the mean is unsound if they are the majority.", "By our own rule, a cell is partly crystallised if its cations' strongest Bragg peak is over half a perfect crystal's. Glassy ones have 0.15 to 0.4 of it, and some lie between.", "The hybrid's gaps of these glasses can miss those of real films by about 2 eV either way. Silica's is 9.9 eV against a measured 8.9 (Afanas'ev and Stesmans, 2000).", "The quick quench leaves defects in some films, such as molecules of water, or silicon with under four anions."], "this_stack": {"electron_barrier_ev": 0.675, "hole_barrier_ev": 2.287, "r2scan_gap_at_one_k_point_ev": 1.93}, "mean_of_all_stacks": {"electron_barrier_ev": 0.59, "hole_barrier_ev": 2.372, "percent_with_a_gap": 100.0}, "partly_crystallised": false, "strongest_bragg_peak_of_the_cations": 0.199, "closest_pair_across_without_hydrogen": {"atoms": "S–Be", "angstrom": 2.38}, "hydrogens_on_no_anion": 0, "oxygens_with_two_or_more_hydrogens": 1, "quench_ps": 13.8, "structure_from_learned_potential": {"lattice_angstrom": [[10.97, 0.0, 0.0], [-5.485, 9.5, 0.0], [0.0, 0.0, 22.974]], "sites_fractional": [["W", 0.1573, 0.6859, 0.0702], ["S", 0.8249, 0.3558, 0.0031], ["S", 0.8244, 0.3524, 0.1372], ["W", 0.3245, 0.0198, 0.0696], ["S", 0.9907, 0.6873, 0.003], ["S", 0.9923, 0.6872, 0.1385], ["W", 0.1574, 0.1867, 0.0699], ["S", 0.8231, 0.8522, 0.003], ["S", 0.825, 0.8527, 0.1395], ["W", 0.3239, 0.5188, 0.0709], ["S", 0.9881, 0.1844, 0.0034], ["S", 0.9914, 0.1865, 0.1387], ["W", 0.4905, 0.8529, 0.0708], ["S", 0.1576, 0.5187, 0.0024], ["S", 0.1569, 0.5195, 0.1385], ["W", 0.4919, 0.3534, 0.0712], ["S", 0.1571, 0.0198, 0.0017], ["S", 0.1575, 0.0206, 0.1362], ["W", 0.6572, 0.6859, 0.0715], ["S", 0.3263, 0.3538, 0.0033], ["S", 0.3232, 0.3519, 0.1388], ["W", 0.8225, 0.0185, 0.0714], ["S", 0.4906, 0.6854, 0.0031], ["S", 0.4894, 0.686, 0.1392], ["W", 0.656, 0.1853, 0.0699], ["S", 0.324, 0.8522, 0.0022], ["S", 0.323, 0.8535, 0.1382], ["W", 0.824, 0.5215, 0.071], ["S", 0.491, 0.1873, 0.0019], ["S", 0.4901, 0.1852, 0.1384], ["W", 0.9902, 0.8528, 0.0704], ["S", 0.6578, 0.5205, 0.003], ["S", 0.6577, 0.52, 0.1394], ["W", 0.9916, 0.3526, 0.0704], ["S", 0.6572, 0.0189, 0.0025], ["S", 0.6562, 0.0201, 0.1389], ["O", 0.1719, 0.3837, 0.3702], ["O", 0.9208, 0.6508, 0.5019], ["Ti", 0.0369, 0.9705, 0.3706], ["O", 0.1586, 0.509, 0.4705], ["Ti", 0.4796, 0.035, 0.4742], ["O", 0.5231, 0.145, 0.5496], ["O", 0.0446, 0.231, 0.7911], ["O", 0.4389, 0.1641, 0.4379], ["O", 0.4451, 0.3165, 0.5393], ["Ti", 0.0268, 0.6309, 0.8179], ["O", 0.8056, 0.5372, 0.3511], ["O", 0.2621, 0.0096, 0.5279], ["O", 0.9672, 0.893, 0.704], ["Be", 0.9114, 0.1133, 0.6379], ["Ti", 0.8254, 0.5699, 0.4329], ["O", 0.236, 0.1566, 0.3669], ["Be", 0.3791, 0.1534, 0.5627], ["O", 0.7461, 0.1701, 0.5794], ["O", 0.1792, 0.9031, 0.3612], ["Be", 0.7554, 0.2299, 0.3609], ["Be", 0.7494, 0.0124, 0.7541], ["Ti", 0.599, 0.3888, 0.313], ["O", 0.4489, 0.9861, 0.8117], ["O", 0.9818, 0.9298, 0.5], ["O", 0.333, 0.4198, 0.7946], ["O", 0.016, 0.5907, 0.4128], ["O", 0.6696, 0.7636, 0.5347], ["Ti", 0.0968, 0.8603, 0.5278], ["Ti", 0.313, 0.3543, 0.5366], ["Ti", 0.5665, 0.1157, 0.7535], ["Be", 0.2316, 0.2024, 0.6272], ["O", 0.7041, 0.3926, 0.465], ["O", 0.3291, 0.1401, 0.6275], ["O", 0.8794, 0.6687, 0.8014], ["Ti", 0.2307, 0.7085, 0.6505], ["O", 0.6402, 0.2695, 0.358], ["Ti", 0.9241, 0.3098, 0.8049], ["Ti", 0.7198, 0.3211, 0.5417], ["O", 0.2763, 0.3186, 0.4501], ["Ti", 0.0491, 0.567, 0.5049], ["O", 0.6015, 0.8856, 0.6194], ["O", 0.9238, 0.0005, 0.6023], ["O", 0.476, 0.8878, 0.5285], ["Ti", 0.2746, 0.0003, 0.8029], ["O", 0.3433, 0.178, 0.8542], ["O", 0.412, 0.9007, 0.4097], ["Ti", 0.209, 0.7756, 0.4006], ["O", 0.2475, 0.6446, 0.3635], ["Be", 0.9514, 0.8975, 0.635], ["O", 0.1317, 0.1886, 0.6815], ["O", 0.9902, 0.4756, 0.2977], ["O", 0.5848, 0.2813, 0.7714], ["O", 0.5063, 0.8049, 0.3099], ["O", 0.1022, 0.6279, 0.581], ["O", 0.4086, 0.7037, 0.8187], ["Be", 0.363, 0.2491, 0.4152], ["O", 0.9166, 0.7898, 0.3996], ["O", 0.3216, 0.8884, 0.6341], ["Ti", 0.2668, 0.5499, 0.7608], ["O", 0.3349, 0.7352, 0.726], ["O", 0.9849, 0.5752, 0.8896], ["Ti", 0.0516, 0.4625, 0.3656], ["O", 0.5471, 0.1001, 0.6705], ["Ti", 0.8055, 0.7312, 0.7408], ["Ti", 0.3172, 0.0839, 0.3061], ["O", 0.3728, 0.5511, 0.2757], ["O", 0.3814, 0.6603, 0.6207], ["O", 0.7491, 0.1546, 0.7789], ["O", 0.9208, 0.6867, 0.2669], ["Be", 0.3372, 0.5151, 0.6556], ["O", 0.8971, 0.3067, 0.8795], ["Ti", 0.5346, 0.7749, 0.687], ["O", 0.2915, 0.383, 0.6185], ["O", 0.9099, 0.38, 0.5215], ["O", 0.8234, 0.9298, 0.7891], ["O", 0.6279, 0.5619, 0.7805], ["O", 0.4415, 0.5713, 0.7099], ["Ti", 0.842, 0.115, 0.4354], ["Ti", 0.7136, 0.4558, 0.8048], ["Be", 0.5643, 0.5563, 0.3849], ["O", 0.8594, 0.0744, 0.7019], ["Ti", 0.7869, 0.8052, 0.4729], ["Ti", 0.498, 0.7408, 0.551], ["O", 0.7453, 0.9167, 0.4339], ["O", 0.7378, 0.4165, 0.2549], ["Be", 0.9136, 0.2508, 0.5566], ["Ti", 0.8246, 0.7164, 0.3189], ["O", 0.6247, 0.585, 0.313], ["Be", 0.1565, 0.2419, 0.3926], ["O", 0.1555, 0.2799, 0.8983], ["O", 0.7103, 0.4107, 0.8784], ["O", 0.1837, 0.7775, 0.4794], ["O", 0.1685, 0.8154, 0.8178], ["Ti", 0.5328, 0.9573, 0.3415], ["O", 0.4525, 0.6061, 0.387], ["O", 0.1841, 0.4711, 0.6893], ["Be", 0.3931, 0.6585, 0.3334], ["O", 0.4327, 0.0145, 0.2964], ["Be", 0.4405, 0.8434, 0.7849], ["O", 0.3958, 0.5615, 0.5104], ["Be", 0.8551, 0.4227, 0.8966], ["O", 0.6849, 0.6262, 0.4352], ["Be", 0.583, 0.2995, 0.418], ["Be", 0.1279, 0.3295, 0.6502], ["O", 0.4377, 0.2655, 0.2783], ["Ti", 0.9289, 0.6169, 0.6324], ["O", 0.689, 0.7694, 0.6958], ["O", 0.0627, 0.6519, 0.6882], ["Be", 0.8853, 0.5308, 0.2867], ["Be", 0.0018, 0.0696, 0.5421], ["O", 0.507, 0.387, 0.3887], ["O", 0.1315, 0.0604, 0.7984], ["O", 0.7795, 0.4501, 0.5963], ["Ti", 0.301, 0.5009, 0.4328], ["O", 0.1138, 0.5082, 0.8029], ["O", 0.1629, 0.1808, 0.5566], ["O", 0.9924, 0.2684, 0.6146], ["O", 0.8715, 0.442, 0.7807], ["O", 0.7203, 0.0789, 0.3489], ["O", 0.8955, 0.2977, 0.3968], ["O", 0.5824, 0.915, 0.744], ["O", 0.6605, 0.1162, 0.4597], ["Ti", 0.2096, 0.2473, 0.8295], ["O", 0.9284, 0.9172, 0.3089], ["O", 0.9988, 0.8022, 0.602], ["Ti", 0.5722, 0.0336, 0.6006], ["O", 0.922, 0.1464, 0.5069], ["Be", 0.3598, 0.0423, 0.6642], ["O", 0.8078, 0.6161, 0.6851], ["Ti", 0.0124, 0.0697, 0.7361], ["O", 0.3308, 0.0401, 0.7312], ["O", 0.0032, 0.1114, 0.4012], ["O", 0.1819, 0.0071, 0.2529], ["Be", 0.4789, 0.507, 0.7616], ["H", 0.4634, 0.5528, 0.2798], ["H", 0.7323, 0.3592, 0.2222], ["H", 0.104, 0.911, 0.2522], ["H", 0.3829, 0.6008, 0.2395], ["H", 0.415, 0.6904, 0.8595], ["H", 0.834, 0.9333, 0.8306], ["H", 0.4394, 0.2316, 0.8677], ["H", 0.0737, 0.2921, 0.9013]]}, "structure_after_r2scan": {"lattice_angstrom": [[10.97, 0.0, 0.0], [-5.485, 9.5, 0.0], [0.0, 0.0, 22.974]], "sites_fractional": [["W", 0.191, 0.7701, 0.0697], ["S", 0.8569, 0.4349, 0.0026], ["S", 0.8592, 0.4383, 0.1371], ["W", 0.357, 0.1031, 0.07], ["S", 0.0251, 0.7715, 0.0012], ["S", 0.0244, 0.7702, 0.1377], ["W", 0.1911, 0.2702, 0.07], ["S", 0.8577, 0.9377, 0.0021], ["S", 0.8579, 0.9359, 0.1389], ["W", 0.3581, 0.6039, 0.0701], ["S", 0.0222, 0.2689, 0.0038], ["S", 0.025, 0.2707, 0.1391], ["W", 0.5239, 0.9366, 0.0704], ["S", 0.1918, 0.6034, 0.0014], ["S", 0.1917, 0.6042, 0.1386], ["W", 0.5253, 0.4372, 0.0698], ["S", 0.191, 0.1036, 0.0016], ["S", 0.1913, 0.105, 0.1379], ["W", 0.6911, 0.7698, 0.0702], ["S", 0.3583, 0.4371, 0.0018], ["S", 0.3584, 0.4368, 0.1381], ["W", 0.8565, 0.1029, 0.0712], ["S", 0.5246, 0.7705, 0.0018], ["S", 0.5246, 0.77, 0.1386], ["W", 0.6897, 0.2686, 0.0701], ["S", 0.3578, 0.9368, 0.0015], ["S", 0.3567, 0.9364, 0.1384], ["W", 0.8578, 0.6047, 0.0693], ["S", 0.5237, 0.2694, 0.0016], ["S", 0.5234, 0.2696, 0.1381], ["W", 0.025, 0.9375, 0.0701], ["S", 0.6908, 0.604, 0.0011], ["S", 0.6918, 0.6035, 0.1384], ["W", 0.0258, 0.4374, 0.0702], ["S", 0.6906, 0.1023, 0.0021], ["S", 0.6897, 0.1031, 0.1393], ["O", 0.1588, 0.3577, 0.3717], ["O", 0.9107, 0.6286, 0.5019], ["Ti", 0.0242, 0.9449, 0.3721], ["O", 0.1516, 0.4907, 0.4707], ["Ti", 0.4671, 0.0098, 0.4745], ["O", 0.5127, 0.1211, 0.5498], ["O", 0.0366, 0.2111, 0.7932], ["O", 0.427, 0.1396, 0.4381], ["O", 0.4389, 0.2953, 0.5397], ["Ti", 0.0235, 0.6151, 0.8162], ["O", 0.7925, 0.5091, 0.3517], ["O", 0.2537, 0.987, 0.5281], ["O", 0.9616, 0.8765, 0.7038], ["Be", 0.9061, 0.0939, 0.6383], ["Ti", 0.8148, 0.5456, 0.4326], ["O", 0.2231, 0.1312, 0.3662], ["Be", 0.37, 0.1311, 0.5627], ["O", 0.7365, 0.1504, 0.579], ["O", 0.168, 0.8792, 0.3603], ["Be", 0.7439, 0.2052, 0.3618], ["Be", 0.7436, 0.996, 0.7544], ["Ti", 0.5845, 0.3627, 0.3133], ["O", 0.4446, 0.968, 0.8119], ["O", 0.9733, 0.9091, 0.4991], ["O", 0.3271, 0.4011, 0.7931], ["O", 0.0047, 0.5661, 0.413], ["O", 0.6613, 0.7372, 0.5364], ["Ti", 0.0866, 0.8389, 0.5274], ["Ti", 0.3067, 0.3333, 0.5367], ["Ti", 0.5619, 0.0995, 0.7545], ["Be", 0.2236, 0.1828, 0.6269], ["O", 0.6929, 0.3678, 0.465], ["O", 0.3212, 0.1201, 0.6276], ["O", 0.8749, 0.6532, 0.8003], ["Ti", 0.2255, 0.6908, 0.6498], ["O", 0.6273, 0.2425, 0.3581], ["Ti", 0.9171, 0.2932, 0.8075], ["Ti", 0.7099, 0.3003, 0.5424], ["O", 0.2659, 0.2931, 0.4501], ["Ti", 0.0397, 0.5454, 0.5051], ["O", 0.593, 0.8661, 0.6183], ["O", 0.9152, 0.9801, 0.602], ["O", 0.4629, 0.8603, 0.5271], ["Ti", 0.2724, 0.9849, 0.8027], ["O", 0.3391, 0.161, 0.8538], ["O", 0.4006, 0.8767, 0.4093], ["Ti", 0.198, 0.7521, 0.4], ["O", 0.2354, 0.6194, 0.3633], ["Be", 0.9432, 0.8781, 0.6351], ["O", 0.1226, 0.1698, 0.681], ["O", 0.9756, 0.4458, 0.2982], ["O", 0.5824, 0.265, 0.7734], ["O", 0.4949, 0.7804, 0.3113], ["O", 0.0964, 0.6114, 0.5804], ["O", 0.4023, 0.6863, 0.8182], ["Be", 0.3511, 0.2237, 0.4144], ["O", 0.9081, 0.7628, 0.3997], ["O", 0.3203, 0.8729, 0.6343], ["Ti", 0.2611, 0.5324, 0.761], ["O", 0.3292, 0.717, 0.7252], ["O", 0.9884, 0.5728, 0.8888], ["Ti", 0.0391, 0.4369, 0.3661], ["O", 0.5451, 0.0856, 0.6709], ["Ti", 0.8003, 0.7158, 0.7414], ["Ti", 0.3005, 0.054, 0.304], ["O", 0.3545, 0.5202, 0.2799], ["O", 0.3732, 0.6401, 0.6203], ["O", 0.7437, 0.1363, 0.7809], ["O", 0.9127, 0.6593, 0.2678], ["Be", 0.3294, 0.4959, 0.6556], ["O", 0.8917, 0.3004, 0.8816], ["Ti", 0.5296, 0.7565, 0.6864], ["O", 0.2845, 0.3632, 0.6186], ["O", 0.9009, 0.3596, 0.5219], ["O", 0.8161, 0.9095, 0.7885], ["O", 0.6226, 0.5468, 0.7797], ["O", 0.4356, 0.5538, 0.7092], ["Ti", 0.8303, 0.0904, 0.4356], ["Ti", 0.7102, 0.4426, 0.8051], ["Be", 0.554, 0.5324, 0.3845], ["O", 0.8523, 0.057, 0.7021], ["Ti", 0.7766, 0.7797, 0.4739], ["Ti", 0.4897, 0.7182, 0.5507], ["O", 0.7343, 0.8911, 0.4354], ["O", 0.7238, 0.3894, 0.2545], ["Be", 0.9032, 0.2292, 0.5565], ["Ti", 0.8161, 0.6912, 0.3189], ["O", 0.6149, 0.5605, 0.3133], ["Be", 0.1448, 0.2159, 0.3927], ["O", 0.1577, 0.2657, 0.8986], ["O", 0.7114, 0.4077, 0.8791], ["O", 0.1719, 0.7568, 0.4783], ["O", 0.1655, 0.7993, 0.8124], ["Ti", 0.523, 0.9345, 0.342], ["O", 0.4418, 0.582, 0.3878], ["O", 0.1779, 0.4534, 0.6888], ["Be", 0.3812, 0.6345, 0.3346], ["O", 0.4209, 0.9904, 0.2973], ["Be", 0.4358, 0.8262, 0.7842], ["O", 0.387, 0.5374, 0.5107], ["Be", 0.8568, 0.4221, 0.8991], ["O", 0.6748, 0.6028, 0.4349], ["Be", 0.5716, 0.2741, 0.418], ["Be", 0.1202, 0.3109, 0.65], ["O", 0.4239, 0.2385, 0.279], ["Ti", 0.9212, 0.5977, 0.6328], ["O", 0.6844, 0.7516, 0.6939], ["O", 0.0581, 0.6341, 0.6875], ["Be", 0.8707, 0.5012, 0.2872], ["Be", 0.9934, 0.0497, 0.5418], ["O", 0.496, 0.3626, 0.3888], ["O", 0.1273, 0.0438, 0.7976], ["O", 0.7698, 0.4295, 0.5966], ["Ti", 0.29, 0.4753, 0.4329], ["O", 0.1088, 0.4893, 0.8034], ["O", 0.1548, 0.16, 0.5564], ["O", 0.9844, 0.2487, 0.6142], ["O", 0.8683, 0.427, 0.7807], ["O", 0.712, 0.0552, 0.3493], ["O", 0.8828, 0.2737, 0.3986], ["O", 0.5774, 0.8968, 0.7435], ["O", 0.6476, 0.088, 0.4596], ["Ti", 0.205, 0.2296, 0.8293], ["O", 0.9163, 0.8916, 0.3103], ["O", 0.9897, 0.7825, 0.602], ["Ti", 0.5624, 0.0134, 0.6019], ["O", 0.9124, 0.1252, 0.5071], ["Be", 0.3545, 0.0252, 0.6646], ["O", 0.8031, 0.5989, 0.6855], ["Ti", 0.006, 0.0528, 0.7369], ["O", 0.3321, 0.0299, 0.7315], ["O", 0.9909, 0.0873, 0.4013], ["O", 0.1691, 0.9721, 0.249], ["Be", 0.4731, 0.4895, 0.7607], ["H", 0.449, 0.5317, 0.2759], ["H", 0.7163, 0.3139, 0.2306], ["H", 0.0965, 0.8732, 0.2483], ["H", 0.3297, 0.5415, 0.2424], ["H", 0.4092, 0.6742, 0.8592], ["H", 0.8267, 0.9123, 0.8302], ["H", 0.4336, 0.2151, 0.8691], ["H", 0.0787, 0.2812, 0.9046]]}, "definitions": "The barrier for holes is the channel's valence edge less the insulator's, and that for electrons is the insulator's conduction edge less the channel's. By our own rule, the glass's valence edge passes over one filled level for every 20 anions, which in oxides usually puts it 0.2 to 0.7 eV under the highest, and with nitrogen can put it further. Its conduction edge passes over up to as many empty levels that are spread over fewer than ten atoms.", "run_times": ["r²SCAN and HSE06 on the channel in our DFT code, 2 runs (3 to 12 atoms): 22 to 28 s each on 16 vCPUs (AMD EPYC, Intel Xeon).", "melt, quench and vibrations of the glass with PET-MAD, 6 runs (117 atoms): 2,431 to 4,009 s each on 4 vCPUs (AMD EPYC).", "r²SCAN relaxation of the glass in our DFT code, 6 runs (117 atoms): 171 to 417 s each on 16 vCPUs (AMD EPYC).", "levels of the glass in our DFT code, once with HSE06 and twice with dielectric-dependent PBE0, 6 runs (117 atoms): 434 to 1,098 s each on 16 vCPUs (AMD EPYC, Intel Xeon).", "melt and quench of the film with PET-MAD, 16 runs (142 atoms): 2,211 to 3,028 s each on 4 vCPUs (AMD EPYC).", "relaxation of the sheet on the film with PET-MAD and D3, 16 runs (178 atoms): 366 to 1,260 s each on 4 vCPUs (AMD EPYC, Intel Xeon).", "r²SCAN+rVV10 relaxation of the stack in our DFT code, 16 runs (178 atoms): 61 to 103 s each on 16 vCPUs (AMD EPYC, Intel Xeon)."]}